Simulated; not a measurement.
{"formula": "K2AgCoF6", "space_group": "C2/m", "property": "orbital make-up of the electronic states", "method": {"name": "r²SCAN+U (U = 2.3 eV on Co), with Löwdin's projections of the states", "program": "our DFT code", "known_error": "In our tests on eleven compounds of Cr to Ni, VASP's U, which acts on other orbitals than our DFT code's, gave the d states 1 to 9 points more of the valence edge, in one made the lowest empty state another band's, and moved the d states' centre up by up to 0.4 eV and the anion's p down by up to 0.6 in the five where those were compared, while another choice of orbitals often changes a share by 10 to 60% of itself."}, "notes": ["Our DFT code projects the states on free atoms' orbitals, made orthogonal by Löwdin's method, and our own script averages over energy, so counts and shares are approximate.", "A shell's centre is the mean energy of the middle 80% of its filled states, over all its element's atoms, and its marks are the means around their 10% and 90% points. Its count includes its share of the bonds, so a formally empty shell has one too.", "What a shell has below the lowest energy that is counted, as in the 2s bands of N, O and F, is left out, so its count can be short.", "Energies are from the valence-band top, and states are counted down to −12 eV, or −17 for K 3p. A shell may have gaps between its marks, so its centre is a mean and needn't be a level. Weight in a distant band can pull a mark far out, and the centre too.", "The U lowers the filled states of the shell that it acts on and raises the empty ones, so these figures depend on its size.", "The shares of the highest filled and the lowest empty state are means over any states that are degenerate with them. Those within 0.3 eV can differ, since a flatter band nearby can outweigh that state.", "The rest of the states lies in shells that aren't named, such as most elements' outer s, or in no orbital, as between the atoms. Most metals' empty p shells aren't projected on, so their neighbours' counts and shares take in part of that weight.", "The remaining notes are on the crystal's structure and ground state.", "In our tests on five chlorides and bromides, the gap in r²SCAN with a U was up to 1.5 eV too narrow. We have tested no fluoride, whose gap may be several eV too narrow.", "r²SCAN+U can choose the wrong magnetic order, or give one to a crystal that really has none.", "With a U, an order of the d orbitals can distort a crystal far more than it really does."], "caution": "The crystal's structure or ground state is in some doubt; see the notes after the results.", "values": {"filled_shells": {"K 3p": {"electrons_per_atom": 6.0, "centre_eV": -12.12, "lower_mark_eV": -12.2, "upper_mark_eV": -12.1}, "Ag 4d": {"electrons_per_atom": 9.9, "centre_eV": -1.23, "lower_mark_eV": -3.5, "upper_mark_eV": -0.4}, "Co 3d": {"electrons_per_atom": 6.7, "centre_eV": -5.66, "lower_mark_eV": -7.8, "upper_mark_eV": -1.9}, "F 2p": {"electrons_per_atom": 5.7, "centre_eV": -3.93, "lower_mark_eV": -5.6, "upper_mark_eV": -2.6}}, "shares_within_0.3_eV_of_the_valence_band_top_percent": {"Ag 4d": 68, "F 2p": 27, "Co 3d": 4, "the rest": 1}, "shares_within_0.3_eV_of_the_conduction_band_bottom_percent": {"Co 3d": 76, "F 2p": 17, "Ag 4d": 6, "the rest": 1}, "shares_of_the_highest_filled_state_percent": {"Ag 4d": 61, "F 2p": 33, "Co 3d": 5, "the rest": 1}, "shares_of_the_lowest_empty_state_percent": {"Co 3d": 84, "F 2p": 15, "the rest": 1}}, "structure": {"cell": {"a": 8.266, "b": 8.668, "c": 5.87, "beta": 134.37}, "sites": [["K", "4g", 0, 0.2506, 0], ["Ag", "2c", 0, 0, 0.5], ["Co", "2d", 0, 0.5, 0.5], ["F", "4h", 0, 0.2739, 0.5], ["F", "4i", 0.2194, 0, 0.384], ["F", "4i", 0.3308, 0, 0.054]], "relaxed_in": "r²SCAN+U (U = 2.3 eV on Co)", "starting_structure": "a calculated one from the Open Quantum Materials Database"}, "ground_state": {"method": "r²SCAN+U", "program": "our DFT code", "energy_above_hull_meV_per_atom": 2, "magnetic_order": "antiferromagnetic"}, "notes_on_the_results": {"notes": ["The highest energy at which K 3p holds most of the states is −12.05 eV, and the next band begins 4.10 eV above that.", "The remaining notes are on the crystal's structure and ground state.", "The crystal's relaxation began in space group R-3 with 10 atoms in the primitive cell, and didn't keep that symmetry.", "The electrons with a U may settle in several states, and this is the lowest that a search found in this cell."]}, "run_times": {"this_property": ["Our DFT code, r²SCAN+U single point with density of states (20 atoms, 100 k-points, 567-point k-mesh for the density of states, spin-polarised): 4.7 min on 16 vCPUs (Intel Xeon)."]}}